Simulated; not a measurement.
{"formula": "HfRuPt2", "space_group": "P4/mmm", "property": "optical response and colour of a metal", "method": {"name": "r²SCAN", "program": "dft", "known_error": "In our tests on 21 metals, its reflectance near 633 nm missed the measured one by 4 percentage points in the median, but by 19 to 28 in copper, TiN and AuAl₂, and in an earlier test by 38 in VN."}, "notes": ["The spectrum is that of independent particles, without local fields or spin–orbit coupling. The free electrons' damping isn't calculated, but taken as 0.1 eV. The transitions between bands are smeared by 0.1 eV, and their lifetimes, which would smooth peaks and dips, are left out.", "A reflectance is a flat surface's at normal incidence, and the colour is that of its mirror reflection in daylight. They and ε are means over polarisations. The film is free-standing and has that mean ε, and the sunlight is AM1.5G. The sphere is far smaller than the wavelength, and a value for a range is a mean over photon energy. The dip is the lowest clear local minimum from 390 to 750 nm, and its place is only rough.", "The lowest plasmon is taken as the first energy at which ε₁ rises through zero with an ε₂ under 2, or under 5 if that zero is sharp. The strongest peak of energy loss can lie far higher. Over 8 eV ε₁ often grazes zero, so the plasmon can be many eV wide, and another zero could have counted. Its energy hasn't been tested against measurement."], "structure": {"cell": {"a": 3.914, "c": 4.079}, "sites": [["Hf", "1a", 0, 0, 0], ["Ru", "1c", 0.5, 0.5, 0], ["Pt", "2e", 0, 0.5, 0.5]], "relaxed_in": "r²SCAN", "starting_structure": "a calculated one from the Alexandria database"}, "values": {"unscreened_plasma_energy_of_free_electrons_eV": 4.95, "least_unscreened_plasma_energy_over_polarisations_eV": 4.59, "polarisation_of_plasmon_and_onset": "along c", "lowest_plasmon_eV": 13.93, "interband_onset_eV": null, "reflectance_percent": {"450 nm": 55, "550 nm": 48, "633 nm": 48, "650 nm": 48}, "permittivity_at_633_nm": {"ε1": 7.3, "ε2": 19}, "dip_in_reflectance": {"wavelength_nm": 580, "reflectance_percent": 47}, "interband_ε2": {"0.5 eV": 37, "0.75 eV": 39, "1 eV": 33, "1.25 eV": 33, "1.5 eV": 27, "2 eV": 18, "3 eV": 31, "5 eV": 12}, "colour_CIELAB": {"L*": 75, "a*": 1, "b*": -6, "C*": 6}, "sunlight_absorbed_by_an_opaque_piece_percent": 43, "daylight_through_a_10_nm_film_percent": 21, "width_of_hyperbolic_range_eV": 0.0, "absorption_of_a_small_sphere_in_water_um2_per_um3": {"400 to 700 nm": 9.0, "700 to 1350 nm": 4.8}, "mean_interband_ε2_from_800_to_2500_nm": 35}, "ground_state": {"method": "r²SCAN", "program": "dft", "energy_above_hull_meV_per_atom": 35, "magnetic_order": "none"}, "notes_on_the_results": {"notes": ["The free electrons' plasma energy is 4.95 eV (4.6 across c and 5.6 along c). The plasmon is given for light polarised along c, where the crystal conducts best. That polarisation's ε₁ first rises through zero at 1.67 eV, but with an ε₂ of 14 that is too damped to count as a plasmon. The lowest zero that is sharp, or has little loss, is the plasmon at 13.93 eV.", "Up to 8 eV, the mean ε₂ of the transitions between bands has local peaks of 42 at 0.6 eV and 32 at 3.0 eV. For light polarised along c, the ε₂ of the transitions between bands is already over 1 at 0.3 eV, the lowest energy that is looked at, so no onset is given. A clear window, in which it stays under 1 just above the plasmon, is looked for only where the plasmon lies under 5 eV.", "At 633 nm, depending on the polarisation, it reflects 49% across c and 45% along c, a contrast of 5 points by the unrounded values.", "Between 0.5 and 5 eV, a small sphere of it in water absorbs with its most prominent peak at 1.88 eV, where its cross-section for each volume is 8.7 μm² per μm³ and ε is 4.6 + 15i for the polarisation that absorbs most. By 5 eV that cross-section has risen further, to 44. The sphere's plasmon needs ε₁ near −3.5 and a small ε₂.", "From 0.77 eV to 1.67 eV, ε₁ is negative for one polarisation and positive for another, and that is the widest of several such stretches. But to count as hyperbolic it has to be larger in size than ε₂ in both, and no such range is 0.05 eV wide. Within that stretch it comes nearest at 1.15 eV, where ε is 13 + 36i across c and −13 + 37i along c."]}, "run_times": {"this_property": ["r²SCAN single point with independent-particle optics (4 atoms, 896 k-points, 448-point k-mesh for the optics, 80 bands, k·p interpolation between the k-points): 47 s on 4 vCPUs (AMD EPYC)."]}}